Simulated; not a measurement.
{"formula": "Rb2(AsF6)Br", "space_group": "C2/m", "property": "refractive index and optical absorption", "method": {"name": "r²SCAN by independent particles, moved to HSE06's gap, without excitons, local fields, phonons or spin–orbit coupling", "program": "dft", "known_error": "In our tests on 54 crystals with direct gaps over 1.2 eV, it missed the refractive index measured below the gap by 3% on average, while Abbe numbers were about a quarter too high, and absorption near the edge was often only half the measured."}, "notes": ["The onsets rest on HSE06's gap, which is too narrow in such halides, and leave out excitons, which lower a real edge and so take back part of that error. In our tests on five, that gap lay from 1.5 eV under the measured edge of absorption to 0.3 above it.", "The remaining notes are on the crystal's structure and ground state.", "The gap of a halide in r²SCAN is typically 25 to 35% too narrow, by our tests."], "caution": "Some of these results are doubtful; see the notes after them.", "values": {"refractive_index_at_long_wavelengths": 1.48, "electronic_permittivity": 2.2, "refractive_index_at_589_nm": 1.5, "refractive_index_at_589_nm_by_polarisation": {"nearly perpendicular to the ab plane": 1.49, "along b": 1.5, "at 3° from a": 1.5}, "birefringence_at_long_wavelengths": 0.015, "birefringence_at_589_nm": 0.016, "abbe_number": 50, "onset_of_direct_absorption_at_1_per_μm_eV": 4.49, "onset_above_band_gap_eV": 0.13, "onset_of_direct_absorption_at_10_per_μm_eV": 7.01, "direct_absorption_at_589_nm_per_μm": 0, "efficiency_of_an_ideal_solar_cell_0.5_μm_thick_by_direct_absorption_percent": 0.0}, "structure": {"cell": {"a": 9.827, "b": 5.293, "c": 8.491, "beta": 109.56}, "sites": [["Rb", "4i", 0.2359, 0, 0.7134], ["As", "2a", 0, 0, 0], ["Br", "2d", 0, 0.5, 0.5], ["F", "4i", 0.1221, 0, 0.2046], ["F", "8j", 0.1005, 0.2321, 0.9454]], "relaxed_in": "r²SCAN", "starting_structure": "a calculated one from the Alexandria database"}, "ground_state": {"method": "r²SCAN", "program": "dft", "energy_above_hull_meV_per_atom": 24, "magnetic_order": "none"}, "notes_on_the_results": {"notes": ["Every transition is moved up by 0.88 eV, which makes the least direct gap 4.46 eV, as in HSE06. The band gap in HSE06 is 4.37 eV, and without phonons nothing is absorbed between the two.", "The transition across r²SCAN's least direct gap, at Γ, is weak: its Kane energy 2|p|²/m is 0.42 eV, as a mean over polarisations. The first transition at that point whose mean Kane energy is 1 eV or more lies 2.56 eV higher.", "Some polarisation reaches 1 per μm at 4.46 eV, and at 4.58 eV all of them do, a spread of 0.12 eV. The first polarisation lies nearly perpendicular to the ab plane and the last at 9° from a, 88° apart.", "Up to 11 eV, the mean ε₂, smoothed by 0.1 eV, has peaks of 0.33 at 4.9 eV, 2.7 at 9.3 eV and 1.8 at 10.6 eV.", "Spin–orbit coupling, which is left out, narrows the band gap by 0.08 eV, and may move the onsets by as much."]}, "run_times": {"this_property": ["HSE06 single point with band energies (10 atoms, 30 k-points, bands at 5 k-points): 16 s on 16 vCPUs (Intel Xeon).", "r²SCAN single point with independent-particle optics (10 atoms, 98 k-points, 82 bands, k·p interpolation between the k-points): 26 s on 4 vCPUs (AMD EPYC).", "r²SCAN single point with independent-particle optics (10 atoms, 98 k-points, 1 k-point for the optics, 22 empty bands): 20 s on 4 vCPUs (Intel Xeon).", "Together these used 7.3 vCPU-minutes."]}}